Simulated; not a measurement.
{"formula": "Ba3SnGe2O8", "space_group": "P-3m1", "property": "band gap under pressure", "method": {"name": "r²SCAN, from cells of slightly less and more volume with the shape and atoms relaxed, at 0 K", "program": "dft", "known_error": "In our tests of r²SCAN on nine mostly stiff crystals without moments, the gap's dE/d ln V was on average 1.0 eV from the measured one and its dE/dP 7 meV per GPa, though a soft crystal's error per GPa can be many times that."}, "notes": ["The slopes leave out spin–orbit coupling, which can change them.", "The remaining notes are on the crystal's structure and ground state.", "The gap in r²SCAN is typically 20 to 30% too narrow, by our tests.", "With spin–orbit coupling a gap in r²SCAN is usually too narrow, so it needn't be nearer the real one than the gap without."], "structure": {"cell": {"a": 5.957, "c": 7.64}, "sites": [["Ba", "1a", 0, 0, 0], ["Ba", "2d", "1/3", "2/3", 0.3379], ["Sn", "1b", 0, 0, 0.5], ["Ge", "2d", "1/3", "2/3", 0.7967], ["O", "2d", "1/3", "2/3", 0.0225], ["O", "6i", 0.1753, 0.8247, 0.7051]], "relaxed_in": "r²SCAN", "starting_structure": "a calculated one from the Alexandria database"}, "values": {"gap_slope_with_pressure_meV_per_GPa": -52.5, "gap_slope_with_log_volume_eV": 3.91, "least_direct_gap_slope_with_log_volume_eV": 1.77, "hydrostatic_bulk_modulus_GPa": 74.5}, "ground_state": {"method": "r²SCAN", "program": "dft", "energy_above_hull_meV_per_atom": 122, "band_gap_eV": 2.87, "band_gap_with_spin_orbit_eV": 2.75, "magnetic_order": "none"}, "notes_on_the_results": {"notes": ["With 2% less and more volume (steps of 0.02 in ln V), and the shape and atoms relaxed, the pressure changes by +1.55 and −1.43 GPa, which is a bulk modulus of 74.5 GPa. Each 1% of volume changes a by 0.38% and c by 0.24%.", "The r²SCAN gap changes by −78 meV when squeezed and by +78 meV when stretched, so dE/d ln V is 3.91 eV and dE/dP is −52.5 meV per GPa.", "The least direct gap changes by −37 meV when squeezed and by +34 meV when stretched, so its dE/d ln V is 1.77 eV and its dE/dP is −23.8 meV per GPa."]}, "run_times": {"this_property": ["r²SCAN relaxation in a fixed cell, 5 runs (14 atoms, 240 k-points): from 6 s (1 step) to 17 s (5 steps) on 16 vCPUs (AMD EPYC), summing to 58 s.", "r²SCAN single point with band energies, 3 runs (14 atoms, bands at 37 k-points): from 8 s (48 k-points) to 8 s (36 k-points) on 4 vCPUs (AMD EPYC), summing to 24 s.", "Together these used 17 vCPU-minutes."]}}